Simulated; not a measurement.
{"formula": "K3YF6", "space_group": "P2_1/c", "property": "relaxed structure and ground state", "method": {"name": "PBE0", "program": "dft", "in_general": "The crystal is relaxed with density functional theory in a plane-wave PAW code, using PBE0, a hybrid functional with a quarter of exact exchange, with spin. DFT starts from a learned potential's guess (PET-MAD or PET-OMat) where that lies near the starting structure, and from the starting structure too where the guess goes far. A few collinear magnetic orders are tried wherever a moment survives, and the relaxation keeps the starting symmetry unless such an order lowers it. All this is at 0 K, for perfectly ordered crystals, without zero-point energy, spin–orbit coupling, a Hubbard U or long-range dispersion forces. Here r²SCAN relaxes each crystal first and searches its magnetic orders. PBE0 then relaxes it again on a coarser k-mesh, and its energy is corrected to the usual mesh by the change that r²SCAN shows between the two. In HSE06, where we tested it, that leaves an error of about 2 meV per atom in an insulator, and up to 20 in a metal. Where both functionals give a crystal no moments and a gap of over 0.15 eV, and r²SCAN shows that the coarser mesh displaces its structure, that is corrected in the same way."}, "values": {"volume_Å3_per_atom": 18.99, "density_g_per_cm3": 2.8, "formation_energy_eV_per_atom": -3.475, "band_gap_eV": 9.39, "least_direct_gap_eV": 9.47, "magnetic_order": "none"}, "structure": {"cell": {"a": 6.347, "b": 6.589, "c": 10.999, "beta": 124.34}, "sites": [["K", "2a", 0, 0, 0], ["K", "4e", 0.2248, 0.0511, 0.7427], ["Y", "2d", 0.5, 0, 0.5], ["F", "4e", 0.1736, 0.1784, 0.4503], ["F", "4e", 0.2529, 0.7338, 0.4236], ["F", "4e", 0.3962, 0.0633, 0.2784]], "relaxed_in": "PBE0", "starting_structure": "a calculated one from the Materials Project", "before_relaxation": {"space_group": "P2_1/c", "cell": {"a": 6.282, "b": 6.567, "c": 10.779, "beta": 124.17}, "sites": [["K", "2a", 0, 0, 0], ["K", "4e", 0.2237, 0.0563, 0.7431], ["Y", "2d", 0.5, 0, 0.5], ["F", "4e", 0.1695, 0.1776, 0.4501], ["F", "4e", 0.252, 0.7318, 0.4235], ["F", "4e", 0.3944, 0.0634, 0.2741]]}}, "notes_on_the_results": {"notes": ["Relaxed K₃YF₆: space group P2_1/c, 20 atoms in the primitive cell, 18.99 Å³ per atom, 2.80 g/cm³", "Neighbours: K1 has 6 F (2 at 2.59 and 4 at 2.68 Å) [KF₆ octahedron, angles 83 to 97°]. K2 has 8 F at 2.65 to 3.49 Å [1 more F at 3.89 Å]. Y has 6 F (2 at 2.17 and 4 at 2.18 Å) [YF₆ octahedron]. F1 has 1 Y at 2.17 Å and 4 K (2 at 2.59 to 2.67 and 2 at 3.05 to 3.16 Å). F2 has 1 Y at 2.18 Å and 4 K (3 at 2.67 to 2.88 and 1 at 3.49 Å). F3 has 1 Y at 2.18 Å and 3 K (1 at 2.65, 1 at 2.68 and 1 at 2.70 Å). The shortest K–K distance is 3.69 Å and K–Y 3.77 Å.", "Formation energy: −3.475 eV per atom, from bcc K (space group Im-3m), hcp Y (space group P6_3/mmc, ferromagnetic in the lowest state that our search found in PBE0, unlike the real metal) and F₂ molecules.", "Magnetism: no moments.", "r²SCAN had relaxed the crystal to 18.48 Å³ per atom.", "Band gap (PBE0): 9.39 eV, indirect, from the zone-boundary point k = (0.5, 0, 0) to Γ. The least direct gap is 9.47 eV, at Γ. On this structure r²SCAN's gap is 7.29 eV, and its least direct gap is 7.37 eV. Here k is in the reciprocal axes of the conventional cell."]}, "run_times": {"this_calculation": ["r²SCAN single point, 2 runs (20 atoms): 5 s (8 k-points) and 13 s (24 k-points, spin-polarised) on 4 vCPUs (AMD EPYC).", "r²SCAN single point, 2 runs (20 atoms, 96 k-points): 6 to 9 s each on 16 vCPUs.", "r²SCAN relaxation (20 atoms, 24 k-points, 4 steps): 4 s on 16 vCPUs (AMD EPYC).", "PBE0 relaxation (20 atoms, 8 k-points, 5 steps): 26 s on 16 vCPUs (AMD EPYC).", "r²SCAN single point with band energies, 2 runs (20 atoms, 24 k-points): 5 s (bands at 39 k-points) and 8 s (bands at 85 k-points) on 16 vCPUs (AMD EPYC).", "PBE0 single point with band energies (20 atoms, 18 k-points, bands at 4 k-points): 17 s on 16 vCPUs (AMD EPYC).", "Together these used 21 vCPU-minutes."]}}